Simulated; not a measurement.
{"formula": "K2SnBr6", "space_group": "Fm-3m", "property": "surface energy and band edges", "of": {"face": "(2 1 1)", "termination": "Br (out of K2SnBr2), with half a plane of Br at 1.06 Å, K2SnBr (out of K2SnBr2) at 2.13 Å and 4 Br at 3.20 Å beneath it as cut"}, "method": {"name": "r²SCAN+rVV10 on a slab", "program": "dft"}, "notes": ["The cut isn't flat, but goes round some atoms.", "The cut breaks 17.8 K–Br (3.71 Å) bonds per nm², for the two new faces together.", "The slab is bare and stoichiometric. A learned potential (PET-OMat) chose its cut and starting positions, from which r²SCAN+rVV10 relaxed it, with its middle held.", "The values leave out spin–orbit coupling.", "The remaining notes are on the crystal's structure and ground state.", "A real form can lie above another if it is made at high pressure or temperature. DFT can also misrank two forms, as r²SCAN puts rutile above anatase, and hcp Co above bcc.", "The gap of a halide in r²SCAN+rVV10 is typically 25 to 35% too narrow, by our tests."], "caution": "Some of these results are doubtful; see the notes after them.", "structure": {"cell": {"a": 10.495}, "sites": [["K", "8c", 0.25, 0.25, 0.25], ["Sn", "4a", 0, 0, 0], ["Br", "24e", 0.2484, 0, 0]], "relaxed_in": "r²SCAN+rVV10", "starting_structure": "a calculated one from the Materials Project", "slab": {"atoms": 72, "thickness_A": 17.1, "surface_cell": {"a": 7.42, "b": 18.18, "gamma": 90.0}}}, "values": {"surface_energy_J_per_m2": null, "ionisation_energy_eV": null, "electron_affinity_eV": null}, "ground_state": {"method": "r²SCAN+rVV10", "program": "dft", "energy_above_hull_meV_per_atom": 16, "magnetic_order": "none"}, "notes_on_the_results": {"notes": ["More than 3.5 Å below the face, neighbouring atoms move 0.7 Å against each other as the slab relaxes, so it may no longer be a piece of this crystal. So its figures are unreliable, and none is given as a value.", "The remaining notes are on the crystal's structure and ground state.", "The crystal lies 16 meV per atom above another structure of this formula, one from the Materials Project in space group P2_1/c."], "on_the_method": {"known_error": "None applies, since it gives no value."}}, "run_times": {"this_property": ["The learned potential PET-OMat, first guess at the structure, which DFT may not use (9 atoms): 12 s on 4 vCPUs (AMD EPYC).", "The learned potential PET-OMat, screening and relaxations of candidate slabs, 4 runs (at most 128 atoms): from 68 s (1 face) to 2.8 min (7 faces) on 16 vCPUs, summing to 7.5 min.", "r²SCAN+rVV10 relaxation in a fixed cell, 8 runs (cell with vacuum): from 36 s (45 atoms, 3 k-points, 6 steps) to 2.3 min (72 atoms, 6 k-points, 7 steps) on 16 vCPUs, summing to 10 min.", "r²SCAN+rVV10 single point, 7 runs: from 13 s (9 atoms, 42 k-points) to 47 s (27 atoms, 6 k-points, cell with vacuum) on 4 vCPUs (Intel Xeon), summing to 3.1 min.", "r²SCAN+rVV10 single point, 7 runs (cell with vacuum): from 16 s (45 atoms, 6 k-points) to 1.9 min (72 atoms, 6 k-points) on 16 vCPUs (Intel Xeon), summing to 6.1 min.", "r²SCAN+rVV10 single point with band energies, 4 runs (cell with vacuum): from 38 s (45 atoms, 6 k-points, bands at 14 k-points) to 3.5 min (72 atoms, 8 k-points, bands at 10 k-points) on 16 vCPUs (Intel Xeon), summing to 7.8 min.", "r²SCAN+rVV10 single point with band energies, 2 runs (9 atoms, bands at 1 k-point): 6 s (3×3×3 k-mesh) and 7 s (4×4×4 k-mesh) on 4 vCPUs (Intel Xeon).", "HSE06 single point, 3 runs: from 11 s (9 atoms, 4×4×4 k-mesh) to 91 s (27 atoms, 4 k-points, cell with vacuum) on 16 vCPUs, summing to 2.2 min.", "Together these used 9.3 vCPU-hours.", "These runs were for 4 cuts of its faces together."]}}